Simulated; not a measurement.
{"formula": "Ba3In2O6", "space_group": "I4/mmm", "property": "core-level binding energy in X-ray photoemission", "of": {"line": "Ba 3d5/2"}, "method": {"name": "HSE06 without the valence electrons' spin–orbit coupling, with a core electron taken out of one atom in a supercell of 44 atoms, and the valence electrons relaxed (ΔSCF)", "program": "dft", "known_error": "In our tests without moments, this calculation in HSE06 put 15 measured lines of elements past Ti too low by 0.4 to 2.8 eV, and in our runs it put the 3d lines of Ba and Cs about 5 eV below estimates that add r²SCAN's shift to the metal's measured line, so only differences between one element's crystals should be set against measurements."}, "notes": ["The hole leaves the supercell charged. The DFT code adds 0.51 eV for its periodic images, with the electrons' permittivity of 4.1 to 4.3 that it gives in r²SCAN.", "Counted from the valence band's top, an energy tells as much of that top as of the atom's charge, and a spectrum that is counted from the Fermi level would lie higher.", "The sites of Ba are numbered as the structure lists them, and a value without a site is the mean over its atoms.", "The energies are the calculation's own, with no measured line to set their scale. In the supercell, the DFT code's search for a lower state of the electrons was off. Satellites, vibrations and surfaces are left out.", "The remaining notes are on the crystal's structure and ground state.", "The gap of an oxide of Zn, Cd, In or tetravalent Sn in r²SCAN is often half the real one."], "structure": {"cell": {"a": 4.203, "c": 21.653}, "sites": [["Ba", "2a", 0, 0, 0], ["Ba", "4e", 0, 0, 0.1831], ["In", "4e", 0, 0, 0.3977], ["O", "4e", 0, 0, 0.3016], ["O", "8g", 0, 0.5, 0.084]], "relaxed_in": "r²SCAN", "starting_structure": "a measured one from the Crystallography Open Database"}, "values": {"binding_energy_from_the_valence_band_top_eV": 773.7, "binding_energy_from_the_valence_band_top_by_site_eV": {"Ba1": 773.26, "Ba2": 773.91}, "counted_from": "the valence band's top"}, "ground_state": {"method": "r²SCAN", "program": "dft", "energy_above_hull_meV_per_atom": 0, "magnetic_order": "none"}, "notes_on_the_results": {"notes": ["The same calculation in plain r²SCAN gives a mean of 777.11 eV. Part of that difference is the core's own, and alike in all of the element's crystals."]}, "run_times": {"this_property": ["HSE06 single point (11 atoms, 48 k-points): 15 s on 16 vCPUs (AMD EPYC).", "r²SCAN DFPT permittivity and Born charges with their ground state (11 atoms, 100 k-points, further k-points of its own for the field's response): 11 s on 16 vCPUs (AMD EPYC).", "pydefect, image-charge correction: 2 s on 4 vCPUs (AMD EPYC).", "HSE06 ΔSCF core-level binding energy from a ground state and a spin-polarised core-hole run, 2 runs (44 atoms, 12 k-points): 7.9 to 11 min each on 32 vCPUs (AMD EPYC).", "r²SCAN single point (11 atoms, 48 k-points): 7 s on 4 vCPUs (AMD EPYC).", "r²SCAN ΔSCF core-level binding energy from a ground state and a spin-polarised core-hole run, 2 runs (44 atoms, 12 k-points): 39 to 99 s each on 16 vCPUs (AMD EPYC).", "Together these used 11 vCPU-hours."]}}